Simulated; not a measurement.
{"formula": "LaPd2", "space_group": "P6/mmm", "property": "orbital make-up of the electronic states", "method": {"name": "r²SCAN, with Löwdin's projections of the states", "program": "our DFT code", "known_error": "In our tests on 61 crystals, our DFT code and VASP agreed within 0.05 eV on a centre and 1 point on a share nine times in ten, but another choice of orbitals often changes a share by 10 to 60% of itself, and typically moves a centre by 0.1 eV, or by 0.3 for an early metal's d and 0.7 for a metal's p."}, "notes": ["Our DFT code projects the states on free atoms' orbitals, made orthogonal by Löwdin's method, and our own script averages over energy, so counts and shares are approximate.", "A shell's centre is the mean energy of the middle 80% of its filled states, over all its element's atoms, and its marks are the means around their 10% and 90% points. Its count includes its share of the bonds, so a formally empty shell has one too.", "Energies are from the Fermi level, and states are counted down to −12 eV, or −17 for La 5d. A shell may have gaps between its marks, so its centre is a mean and needn't be a level. Weight in a distant band can pull a mark far out, and the centre too.", "Densities of states are of both spins, and are converged to about 5%, except beside narrow peaks and in dips. Those at the Fermi level are averaged over about 0.1 eV, so beside a steep edge they take in its tail.", "The rest of the states lies in shells that aren't named, such as most elements' outer s, or in no orbital, as between the atoms. Most metals' empty p shells aren't projected on, so their neighbours' counts and shares take in part of that weight.", "The d shell of La is wide enough to take in part of the neighbours' states, so its weight in the filled states and at the Fermi level can be too high.", "The f shell of La is empty in the free atom, so its count is mixed in from other states, and its weight in the filled states and at the Fermi level depends much on the projection."], "caution": "The crystal's structure or ground state is in some doubt; see the notes after the results.", "values": {"filled_shells": {"La 5d": {"electrons_per_atom": 1.8, "centre_eV": -2.59, "lower_mark_eV": -4.3, "upper_mark_eV": -0.6}, "La 4f": {"electrons_per_atom": 0.2, "centre_eV": -2.25, "lower_mark_eV": -4.0, "upper_mark_eV": -0.4}, "Pd 4d": {"electrons_per_atom": 9.3, "centre_eV": -2.91, "lower_mark_eV": -4.2, "upper_mark_eV": -1.5}}, "states_at_the_fermi_level_per_eV_per_atom": 0.53, "mean_states_per_eV_per_atom_in_ranges_from_the_fermi_level": {"−1.5 to 0 eV": 0.54, "−0.3 to 0 eV": 0.59, "0 to 0.3 eV": 0.55, "0 to 1.5 eV": 0.72}, "shares_at_the_fermi_level_percent": {"Pd 4d": 39, "La 5d": 31, "La 4f": 4, "the rest": 26}, "states_at_the_fermi_level_per_eV_per_atom_of_its_element": {"La 5d": 0.49, "La 4f": 0.06, "Pd 4d": 0.31}}, "structure": {"cell": {"a": 4.519, "c": 3.828}, "sites": [["La", "1a", 0, 0, 0], ["Pd", "2d", "1/3", "2/3", 0.5]], "relaxed_in": "r²SCAN", "starting_structure": "a guess, made by putting other elements into a known structure and scaling its cell"}, "ground_state": {"method": "r²SCAN", "program": "our DFT code", "energy_above_hull_meV_per_atom": 85, "magnetic_order": "none"}, "notes_on_the_results": {"notes": ["Within 1.5 eV of the Fermi level the density of states, per eV and atom and averaged over about 0.1 eV, is highest (2.13) at the lower end of that range. Within 1.5 eV of the Fermi level it is lowest (0.11) at −0.65 eV.", "The remaining notes are on the crystal's structure and ground state.", "The crystal's relaxation moved far from the starting structure.", "Another structure of this formula, one from Alexandria in space group Cmcm, lies 63 meV per atom below the crystal."]}, "run_times": {"this_property": ["Our DFT code, r²SCAN single point with density of states (3 atoms, 9×9×9 k-mesh, 17×17×17 k-mesh for the density of states): 19 s on 4 vCPUs (Intel Xeon)."]}}